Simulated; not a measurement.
{"formula": "HoInTe2", "space_group": "R-3m", "property": "plasma frequency and Fermi velocity", "method": {"name": "r²SCAN+rVV10", "program": "Our DFT code and BoltzTraP2 26.3.1", "known_error": "In our tests on 28 metals, its plasma frequencies missed the measured ones by 13% in the median and were mostly too high, most of all in the magnets Fe and FeSn, at 1.7 and 2.6 times the measured."}, "notes": ["The remaining notes are on the crystal's structure and ground state.", "Ho is calculated as trivalent, with its 4f electrons held in the core, so their moment and levels are left out. Its PAW file is pslibrary's, regenerated with an added f projector that was set by agreement with VASP.", "The ground state's values with spin–orbit coupling are our DFT code's without it, plus the changes that VASP finds in r²SCAN, since our DFT code can't add it with our PAW files that hold 4f electrons in the core."], "caution": "Some of these results are doubtful; see the notes after them.", "structure": {"cell": {"a": 4.347, "c": 24.078}, "sites": [["Ho", "3a", 0, 0, 0], ["In", "3b", 0, 0, 0.5], ["Te", "6c", 0, 0, 0.2601]], "relaxed_in": "r²SCAN+rVV10", "starting_structure": "a calculated one, made by putting other elements into a structure from the Materials Project or the Crystallography Open Database and relaxing it with the learned potential PET-OMat"}, "values": {"plasma_frequency_eV": null, "rms_fermi_velocity_1e5_m_per_s": null, "resistivity_times_mean_free_path_1e-16_ohm_m2": null}, "ground_state": {"method": "r²SCAN+rVV10", "program": "our DFT code", "energy_above_hull_meV_per_atom": 21, "magnetic_order_without_4f_moments": "none"}, "notes_on_the_results": {"notes": ["BoltzTraP2 interpolated the bands from 438 irreducible k-points. The sums over the Fermi surface are at 300 K, without spin–orbit coupling. The plasma frequency is Drude's, unscreened. All electrons are taken to have one mean free path λ, which isn't calculated. Correlations that make electrons heavier are left out. The figures below failed a check, so they are only a guide, and aren't given as values.", "The plasma frequency is 0.29 eV in the ab plane and 0.31 along c, with a root mean square of 0.30. The root-mean-square velocity is 2.81 × 10⁵ m/s. On their own k-mesh, these sums have 0.014 states per eV and atom at the Fermi level.", "The resistivity times λ is 1700 × 10⁻¹⁶ Ω m² in the ab plane and 2300 along c, with a harmonic mean of 1900. A product of over 999 isn't given as a value, since it is only rough, and the k-mesh's noise can make it far too low.", "With under 0.02 states per eV and atom at the Fermi level the sums are unsure, since the k-meshes may miss or misjudge such small pockets of carriers. The valence and conduction bands overlap by next to nothing, if at all, so the number of carriers depends strongly on the temperature.", "The remaining notes are on the crystal's structure and ground state.", "The ground state's bands, in r²SCAN+rVV10, touch or overlap only slightly, and that functional can close a real gap."]}, "run_times": {"this_property": ["Our DFT code, r²SCAN+rVV10 single point with band energies, 2 runs (4 atoms, 196 k-points): 5 s (bands at 66 k-points) and 8 s (bands at 169 k-points) on 4 vCPUs (AMD EPYC).", "Our DFT code, r²SCAN+rVV10 single point with band energies, 3 runs (4 atoms, 196 k-points): from 10 s to 12 s (both of those: bands at 320 k-points) on 16 vCPUs (Intel Xeon), summing to 33 s.", "BoltzTraP2, band interpolation and Boltzmann transport, 3 runs (4 atoms, 2 bands): from 3 s (66 irreducible k-points) to 5 s (438 irreducible k-points) on 4 vCPUs (AMD EPYC), summing to 13 s.", "Together these used 11 vCPU-minutes."]}}